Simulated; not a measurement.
{"formula": "BaCuScTe3", "space_group": "Cmcm", "property": "surface energy and band edges", "of": {"face": "(0 0 1)", "termination": "half a plane of BaCuTe, with Te at 2.17 Å beneath it as cut"}, "method": {"name": "r²SCAN+rVV10 on a slab, with HSE06 for the band edges that are marked so", "program": "dft", "known_error": "In our tests on ten faces, ionisation energies were on average 0.4 eV off in HSE06 and 0.8 in r²SCAN, and up to 1.1 and 1.7 too low (MgO), and seven faces' affinities 0.3 and 0.4 eV off on average, and up to 0.9 and 1.2; the surface energy is untested."}, "notes": ["The cut leaves half of one plane on each side, and a face that ends in a whole plane can have very different values.", "The cut breaks 9.5 Ba–Te (3.50 to 3.75 Å), 3.2 Cu–Te (2.61 Å) and 3.2 Sc–Te (2.92 Å) bonds per nm², for the two new faces together.", "The slab is bare and stoichiometric. A learned potential (PET-OMat) chose its cut and starting positions, from which r²SCAN+rVV10 relaxed it, with its middle held. A reconstruction may have been missed.", "The remaining notes are on the crystal's structure and ground state.", "r²SCAN+rVV10 puts Cu's and Ag's filled d levels too high, so such a compound's gap is typically 0.6 to 1.1 eV too narrow, and can close.", "With spin–orbit coupling a gap in r²SCAN+rVV10 is usually too narrow, so it needn't be nearer the real one than the gap without."], "structure": {"cell": {"a": 4.317, "b": 14.662, "c": 10.981}, "sites": [["Ba", "4c", 0, 0.2485, 0.25], ["Cu", "4c", 0, 0.5344, 0.25], ["Sc", "4a", 0, 0, 0], ["Te", "4c", 0, 0.9328, 0.25], ["Te", "8f", 0, 0.3672, 0.5523]], "relaxed_in": "r²SCAN+rVV10", "starting_structure": "a calculated one, made by putting other elements into a structure from the Materials Project or the Crystallography Open Database and relaxing it with the learned potential PET-OMat", "slab": {"atoms": 48, "thickness_A": 22.0, "surface_cell": {"a": 4.32, "b": 14.66, "gamma": 90.0}}}, "values": {"surface_energy_J_per_m2": 0.62, "ionisation_energy_eV": 4.14, "electron_affinity_eV": 3.72, "ionisation_energy_hse06_eV": 4.41, "electron_affinity_hse06_eV": 3.56, "gap_at_face_eV": 0.42, "tensile_surface_stress_averaged_over_directions_N_per_m": 0.1, "outer_atoms_move_out_from_slab_middle_A": {"Cu": -0.62, "Ba": -0.48, "Te": 0.27}}, "ground_state": {"method": "r²SCAN+rVV10", "program": "dft", "energy_above_hull_meV_per_atom": 0, "magnetic_order": "none"}, "notes_on_the_results": {"notes": ["The values leave out spin–orbit coupling, which takes the crystal's gap from 0.42 to 0.22 eV, and can move both band edges."]}, "run_times": {"this_property": ["The learned potential PET-OMat, first guess at the structure, which DFT may not use (12 atoms): 8 s on 4 vCPUs (AMD EPYC).", "The learned potential PET-OMat, screening and relaxations of candidate slabs, 3 runs (at most 128 atoms): from 45 s (1 face) to 7.1 min (14 faces) on 16 vCPUs (AMD EPYC), summing to 9.0 min.", "r²SCAN+rVV10 relaxation in a fixed cell, 6 runs (cell with vacuum): from 47 s (24 atoms, 12 k-points, 5 steps) to 3.0 min (60 atoms, 12 k-points, 7 steps) on 16 vCPUs (AMD EPYC), summing to 9.8 min.", "r²SCAN+rVV10 single point, 9 runs: from 18 s (24 atoms, 56 k-points) to 66 s (72 atoms, 9 k-points, cell with vacuum) on 16 vCPUs (AMD EPYC), summing to 5.5 min.", "r²SCAN+rVV10 single point, 3 runs: from 20 s (12 atoms, 99 k-points) to 61 s (24 atoms, 8 k-points, cell with vacuum) on 4 vCPUs (AMD EPYC), summing to 1.9 min.", "r²SCAN+rVV10 single point with band energies, 3 runs (cell with vacuum): from 1.9 min (60 atoms, 14 k-points, bands at 15 k-points) to 2.3 min (48 atoms, 14 k-points, bands at 21 k-points) on 16 vCPUs (AMD EPYC), summing to 6.1 min.", "r²SCAN+rVV10 single point with band energies, 2 runs (12 atoms, bands at 1 k-point): 16 s (60 k-points) and 17 s (81 k-points) on 4 vCPUs (AMD EPYC).", "HSE06 single point, 5 runs: from 23 s (12 atoms, 60 k-points) to 4.5 min (36 atoms, 4 k-points, cell with vacuum) on 16 vCPUs, summing to 11 min.", "Together these used 11 vCPU-hours.", "These runs were for 3 cuts of its faces together."]}}